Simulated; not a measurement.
{"formula": "BaCaMgSbAs", "space_group": "Cmc2_1", "property": "dielectric response", "method": {"name": "r²SCAN perturbation theory for the field, and r²SCAN+rVV10 finite displacements for the vibrations, at 0 K", "program": "dft", "known_error": "In our tests against measurements, in r²SCAN, electronic permittivities of main-group and closed-shell compounds were typically 4% too high (65 crystals), and static ones under 20 were 4% off (85, mostly measured at room temperature)."}, "notes": ["In our tests on crystals that have gaps under 1.5 eV and no Pb or Bi, the electronic permittivity was up to 40% off.", "The indices and the reflectance, at normal incidence, hold well below the gap and above the vibrations, and the polarisability is by Clausius and Mossotti's relation. A single permittivity is a mean over directions, and the single index and the reflectance follow from the mean electronic permittivity. The principal indices are listed lowest first, and the birefringence is their spread.", "Tensors have x along a and y in the plane of a and b, and a Born tensor is that of the atom at its site's listed position, with a row for each direction of the field.", "The listed frequencies are harmonic, at Γ and transverse, with each degenerate set given once. Stability away from Γ wasn't calculated.", "The static permittivity is for a cell that keeps its shape, so it leaves out any part from a piezoelectric strain.", "The values leave out spin–orbit coupling.", "The remaining notes are on the crystal's structure and ground state.", "Without spin–orbit coupling, a narrow gap in r²SCAN+rVV10 of a compound of Sb, Te, Hg or Tl can be too wide as well as too narrow."], "caution": "Some of these results are doubtful; see the notes after them.", "structure": {"cell": {"a": 4.596, "b": 18.399, "c": 7.204}, "sites": [["Ba", "4a", 0, 0.1913, 0], ["Ca", "4a", 0, 0.0203, 0.2775], ["Mg", "4a", 0, 0.4113, 0.117], ["Sb", "4a", 0, 0.1648, 0.511], ["As", "4a", 0, 0.4478, 0.4893]], "relaxed_in": "r²SCAN+rVV10", "starting_structure": "a calculated one from the Open Quantum Materials Database"}, "values": {"static_permittivity": 16.6, "electronic_permittivity": 8.52, "ionic_permittivity": 8.06, "refractive_index": 2.92, "principal_refractive_indices": [2.875, 2.938, 2.944], "birefringence": 0.07, "reflectance_below_the_gap": 0.24, "electronic_polarisability_Å3_per_formula_unit": 26.0, "static_permittivity_tensor": [[16.8, 0, 0], [0, 17.1, 0], [0, 0, 15.9]], "electronic_permittivity_tensor": [[8.63, 0, 0], [0, 8.67, 0], [0, 0, 8.26]], "born_charges_e": [{"site": "Ba", "mean": 2.68, "tensor": [[2.42, 0, 0], [0, 3.25, 0.19], [0, 0.28, 2.36]]}, {"site": "Ca", "mean": 2.13, "tensor": [[2.46, 0, 0], [0, 1.81, 0.22], [0, 0.19, 2.12]]}, {"site": "Mg", "mean": 1.58, "tensor": [[1.73, 0, 0], [0, 1.47, 0.2], [0, -0.02, 1.54]]}, {"site": "Sb", "mean": -3.11, "tensor": [[-3.04, 0, 0], [0, -3.41, 0.13], [0, -0.03, -2.89]]}, {"site": "As", "mean": -3.27, "tensor": [[-3.58, 0, 0], [0, -3.11, -0.28], [0, -0.22, -3.13]]}], "infrared_active_frequencies_cm-1": [65, 69, 74, 77, 96, 97, 104, 104, 108, 128, 136, 153, 154, 159, 163, 171, 195, 196, 243, 265, 267, 286], "permittivity_that_each_adds": [0.08, 0.89, 0.02, 0.7, 0.05, 0.46, 0.38, 1.67, 0.01, 0.02, 0.01, 0.0, 0.05, 1.03, 1.67, 0.0, 0.35, 0.29, 0.04, 0.18, 0.02, 0.15], "other_optical_frequencies_cm-1": [57, 88, 116, 145, 285], "highest_polar_longitudinal_frequency_cm-1": 296}, "ground_state": {"method": "r²SCAN+rVV10", "program": "dft", "energy_above_hull_meV_per_atom": 8, "magnetic_order": "none"}, "notes_on_the_results": {"notes": ["The least direct gap is only 1.16 eV in r²SCAN+rVV10, whose gaps are usually too narrow, so the electronic permittivity and the figures that grow with it may be too large. In our tests r²SCAN's ε∞ was 7% above measurement in GaAs, but 29% in Cu₂O, whose band edge has d states.", "Of the 8.06 that the ions add to the mean permittivity, 1.67 comes from the vibration at 104 cm⁻¹ (kinetic energy 59% Ba, 22% Sb and 16% As), 1.67 from that at 163 cm⁻¹ (67% Ca and 29% As) and 1.03 from that at 159 cm⁻¹ (65% Ca and 18% As). The lowest vibration that adds 0.1 or more is at 69 cm⁻¹ (63% Ba, 14% As and 12% Ca), and adds 0.89. The polar vibrations' mean frequency, weighted by what each adds and taken over inverse squares, is 108 cm⁻¹.", "The lowest optical vibration's kinetic energy is 86% Ba and 12% Sb, and the highest one's 88% Mg."]}, "run_times": {"this_property": ["r²SCAN+rVV10 finite-difference Γ-point phonons with their ground state (10 atoms, 120 k-points): 4.5 min on 16 vCPUs (AMD EPYC).", "r²SCAN DFPT permittivity and Born charges with their ground state (10 atoms, 120 k-points, 360-point k-mesh for the density and further k-points of its own for the field's response): 75 s on 16 vCPUs (AMD EPYC).", "Together these used 91 vCPU-minutes."]}}